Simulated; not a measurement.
{"formula": "SrNb2O6", "space_group": "P-31m", "property": "phonon spectrum", "method": {"name": "harmonic phonons by finite displacements in r²SCAN", "program": "Our DFT code for the forces and phonopy 4.13 for the dynamical matrices, with our own scripts for the force constants, their interpolation and the sums", "known_error": "In our tests of r²SCAN, 11 of 136 crystals with a measured structure had an imaginary mode, and in 7 crystals whose lowest mode was at 20i to 73i cm⁻¹, VASP's lay within 9 cm⁻¹ of it. Those tests had phonopy's usual interpolation, and not this one, which hasn't been tested against measurement. It's least sure for the softest sound waves, which it can make too stiff or too soft, above all in layers, chains or molecules."}, "notes": ["The force constants are from frozen waves at 8 distinct wavevectors, on a superlattice that is at least 15 Å across.", "The LO–TO splitting is from Born charges and ε∞ found by perturbation theory in our DFT code with r²SCAN.", "The zone's boundary is listed only where a wave doubles the cell.", "A negative frequency is an imaginary one.", "The remaining notes are on the crystal's structure and ground state.", "In a wide-gap oxide of Ti, V, Nb, Ta, Mo or W, the gap in r²SCAN is typically 0 to 15% below the measured edge of absorption, by our tests."], "caution": "Some of these results are doubtful; see the notes after them.", "values": {"has_imaginary_modes": true, "most_imaginary_frequency_cm-1": -104, "most_imaginary_at": "Γ", "highest_frequency_cm-1": 749, "optical_frequencies_at_gamma_cm-1": [-104, 125, 125, 130, 186, 186, 238, 257, 257, 261, 325, 325, 397, 397, 452, 496, 496, 500, 500, 566, 638, 638, 702, 743], "frequencies_at_zone_boundary_cm-1": {"A": [-101, 68, 68, 99, 104, 104, 162, 162, 177, 236, 249, 261, 261, 324, 324, 409, 409, 457, 500, 500, 510, 510, 626, 626, 695, 702, 741], "L": [21, 48, 88, 107, 126, 132, 153, 181, 184, 191, 228, 260, 278, 328, 363, 387, 471, 474, 482, 513, 560, 577, 604, 625, 659, 722, 738], "M": [41, 59, 80, 98, 113, 139, 159, 163, 199, 217, 231, 263, 273, 327, 351, 385, 472, 473, 478, 521, 544, 545, 634, 639, 674, 731, 748]}, "dispersion_cm-1": {"(ζ, 0, 0)": {"ζ = 0": [-104, 0, 0, 0, 125, 130, 131, 186, 186, 238, 257, 261, 325, 325, 338, 397, 452, 495, 496, 500, 500, 566, 638, 638, 702, 735, 743], "ζ = 1/4*": [-69, 32, 66, 104, 112, 128, 131, 181, 199, 223, 243, 257, 303, 332, 347, 392, 455, 483, 489, 515, 523, 556, 637, 639, 686, 732, 748], "ζ = 1/2": [41, 59, 80, 98, 113, 139, 159, 163, 199, 217, 231, 263, 273, 327, 351, 385, 472, 473, 478, 521, 544, 545, 634, 639, 674, 731, 748]}, "(ζ, ζ, 0)": {"ζ = 0": [-104, 0, 0, 0, 125, 130, 131, 186, 186, 238, 257, 261, 325, 325, 338, 397, 452, 495, 496, 500, 500, 566, 638, 638, 702, 735, 743], "ζ = 1/3*": [58, 78, 78, 101, 101, 134, 177, 193, 193, 234, 234, 271, 271, 312, 339, 361, 463, 463, 498, 532, 532, 552, 640, 640, 669, 738, 738], "ζ = 1/2": [41, 59, 80, 98, 113, 139, 159, 163, 199, 217, 231, 263, 273, 327, 351, 385, 472, 473, 478, 521, 544, 545, 634, 639, 674, 731, 748]}, "(0, 0, ζ)": {"ζ = 0": [-104, 0, 0, 0, 125, 125, 173, 186, 186, 245, 257, 257, 261, 325, 325, 397, 397, 452, 496, 496, 500, 500, 638, 638, 697, 702, 743], "ζ = 1/4*": [-102, 43, 43, 66, 120, 120, 173, 173, 176, 238, 258, 263, 263, 324, 324, 407, 407, 454, 494, 494, 505, 505, 632, 632, 697, 703, 742], "ζ = 1/2": [-101, 68, 68, 99, 104, 104, 162, 162, 177, 236, 249, 261, 261, 324, 324, 409, 409, 457, 500, 500, 510, 510, 626, 626, 695, 702, 741]}}, "density_of_states": {"bin_width_cm-1": 40, "percent_of_modes": [2, 7, 7, 6, 9, 6, 6, 4, 5, 4, 0, 7, 8, 6, 2, 7, 3, 2, 6], "percent_imaginary": 1.9}, "mean_frequency_cm-1": null, "zero_point_energy_meV_per_atom": null, "vibrational_entropy_J_per_K_mol_atoms": null, "isochoric_heat_capacity_J_per_K_mol_atoms": null}, "structure": {"cell": {"a": 5.314, "c": 5.299}, "sites": [["Sr", "1a", 0, 0, 0], ["Nb", "2d", "1/3", "2/3", 0.5], ["O", "6k", 0.3817, 0, 0.293]], "relaxed_in": "r²SCAN", "starting_structure": "a calculated one from the Alexandria database"}, "ground_state": {"method": "r²SCAN", "program": "our DFT code", "energy_above_hull_meV_per_atom": 34, "magnetic_order": "none"}, "notes_on_the_results": {"notes": ["For the interpolation, each force constant, apart from the dipoles' part, which is summed by Ewald's method, is shared among its pair's periodic images, with weights that fall as the seventh power of their distance, and the shares are then adjusted to meet Born and Huang's conditions of rotational invariance and zero stress. That leaves the modes at the superlattice's own wavevectors as they were calculated.", "There are imaginary modes at 4 of the 8 wavevectors that were calculated. The lowest calculated mode is 104i cm⁻¹ at Γ. It has 100% of its kinetic energy on Nb, and moves the atoms mostly along c. Nb moves furthest. So the crystal would distort at 0 K, unless zero-point motion prevents it. Heat can make such a structure stable, which harmonic phonons can't show.", "The optical frequencies at Γ are without the shift of the longitudinal modes, which takes none above the highest.", "The sums over the modes don't count as values, since they need every mode to be real. With every imaginary mode, which is 1.9% of all, taken as a real one of the same size, the sums over the zone give a mean frequency of 353 cm⁻¹, a zero-point energy of 65.6 meV per atom, and at 298 K an entropy of 21.8 and a heat capacity of 19.0 J/(K·mol of atoms).", "The dispersion's lines are in the reciprocal axes of the conventional cell, and run from Γ up to the wave that doubles the primitive cell. A point with * is interpolated, which is least sure for the lowest branches, and can make a real mode imaginary, or an imaginary one real. At ζ = 0 the longitudinal modes have their shift for that direction.", "The remaining notes are on the crystal's structure and ground state.", "The crystal lies 34 meV per atom above another structure of this formula, a measured one (COD 1530911) in space group P2_1/c."]}, "run_times": {"this_property": ["Our DFT code, r²SCAN single point, 29 runs: from 8 s (9 atoms, 96 k-points) to 26 s (18 atoms, 48 k-points) on 4 vCPUs (AMD EPYC), summing to 9.7 min.", "Our DFT code, r²SCAN single point, 27 runs: from 11 s (27 atoms, 32 k-points) to 25 s (54 atoms, 16 k-points) on 16 vCPUs (AMD EPYC), summing to 8.3 min.", "Our DFT code, r²SCAN DFPT permittivity and Born charges with their ground state (9 atoms, 81 k-points, further k-points of its own for the field's response): 17 s on 4 vCPUs (AMD EPYC).", "phonopy, phonon spectrum and thermal properties from given force constants (9 atoms): 4 s on 4 vCPUs (AMD EPYC).", "phonopy, phonon spectrum and thermal properties from given force constants (9 atoms): 23 s on 1 vCPU (Intel Xeon).", "phonopy, phonon density of states from given force constants (9 atoms): 9 s on 1 vCPU (Intel Xeon).", "phonopy, phonon dispersion from given force constants (9 atoms): 1 s on 1 vCPU (Intel Xeon).", "Together these used 2.9 vCPU-hours."]}}